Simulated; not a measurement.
{"formula": "RhIr(BO3)2", "space_group": "R-3", "property": "band gap", "method": {"name": "HSE06, without phonons or spin–orbit coupling, but for the values that name the coupling", "program": "dft", "known_error": "In our tests on 13 compounds of Ru, Rh or Os without moments, to which it gave under 2.3 eV, HSE06's gap was always wider than the measured one, by 0.35 eV on average."}, "notes": ["If this gap lies between the filled and the empty d levels of Ir and Rh, excitations within that shell can absorb light far below it.", "HSE06's band edges were sought on its k-mesh, at points where the ground state's bands lie at or near their edges, and where its own levels pointed to a narrower gap. So a place that symmetry doesn't fix is usually taken from those bands, and is only rough.", "The change that spin–orbit coupling makes to the gap is from HSE06 made self-consistent with it.", "Coordinates of k are in the reciprocal axes of the conventional cell."], "values": {"band_gap_eV": 3.01, "gap_type": "indirect", "valence_top_at": "near k = (0.11, 0.36, 1.42)", "conduction_bottom_at": "zone-boundary point k = (0, 0.5, 1)", "least_direct_gap_eV": 3.04, "least_direct_gap_at": "zone-boundary point k = (0, 0.5, 1)", "band_gap_with_spin_orbit_eV": 2.91, "gap_type_with_spin_orbit": "direct, or nearly so", "least_direct_gap_with_spin_orbit_eV": 2.91}, "structure": {"cell": {"a": 4.669, "c": 14.492}, "sites": [["Rh", "3a", 0, 0, 0], ["Ir", "3b", 0, 0, 0.5], ["B", "6c", 0, 0, 0.2503], ["O", "18f", 0.0006, 0.2943, 0.25]], "relaxed_in": "r²SCAN", "starting_structure": "a calculated one from the Open Quantum Materials Database"}, "ground_state": {"method": "r²SCAN", "program": "dft", "energy_above_hull_meV_per_atom": 46, "band_gap_eV": 1.65, "band_gap_with_spin_orbit_eV": 1.59, "magnetic_order": "none"}, "notes_on_the_results": {"notes": ["At their nearest, the two edges' k-points lie 0.27 Å⁻¹ apart."]}, "run_times": {"this_property": ["HSE06 single point with band energies, 2 runs (10 atoms): 11 s (50 k-points, bands at 3 k-points) and 13 s (100 k-points, bands at 4 k-points) on 16 vCPUs (AMD EPYC).", "HSE06+SOC single point with band energies (10 atoms, 50 k-points, bands at 3 k-points): 52 s on 16 vCPUs (AMD EPYC).", "Together these used 20 vCPU-minutes."]}}